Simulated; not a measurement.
{"step": "Ta(NH)F2* → Ta(NH)F* + F*", "face": "ε-TaN(10-11)", "about": "Part of a network of reactions for the thermal atomic layer deposition of TaN on itself. The slab was cut from the crystal at rev-vdW-DF2's lattice (a = 5.210, c = 2.913 Å), and is 9.2 Å thick, with its lowest 58% of atoms held and N outermost. In rev-vdW-DF2 it had the lowest surface energy of 12 endings with the film's own formula, of 4 low-index faces that aren't polar, each in its smallest cell. In rev-vdW-DF2's tests of this slab with Cl, CO and an adatom, a finer k-mesh than the energies' moved an energy of adsorption by up to 0.02 eV (0.7%), a wider cell (where the site was the same) by 0.006 eV (0.3%), and more held layers by 0.03 eV (1.1%), where the percentages are of those energies' mean size. Vibrations are taken on a rigid slab, so by the reduced mass the stretch of a bond to one of its N, other than H's, can be a quarter or more too low. The film is taken to be this form of the crystal, though it may grow in another, or be amorphous.", "method": "Plane-wave PAW DFT in our DFT code. rev-vdW-DF2 made the structures and vibrations, from starts that learned potentials proposed, and r²SCAN+rVV10, optB88-vdW and RPBE are single points on those structures. optB88-vdW is close kin to rev-vdW-DF2, so their agreement shows little, and RPBE has no dispersion, so it binds large fragments too weakly. A star marks what is adsorbed. Each fragment is alone in its cell on a clean face, where a film that grows is crowded and rough. Energies are electronic, with no zero-point energy unless they say so. The slab is Ta48N48, with its lowest 56 atoms held, in a cell of 1.12 nm² by 25 Å, with a dipole correction. Its k-mesh is 2×2 shifted for structures and 3×3 shifted for energies, which are extrapolated from a Gaussian smearing of 0.2 eV. Each energy had a search for lower electronic states. rev-vdW-DF2's also tested for a magnet, and the other methods have spin only where it found one. Wavenumbers are with the slab held still, so by the reduced mass the stretch of a bond to one of its atoms is too low, by up to about half where that atom is much the lighter. Reactants and products are each at their lowest found, and apart, from runs that aren't among those timed here. Atoms count as bonded within 1.22 times the sum of their covalent radii plus 0.1 Å, and hollows of different stacking aren't told apart.", "search": "The learned potential PET-MAD began 18 scans and 40 guesses with the bonds half made, and refined the lowest, which it also tried at 24 other places. Another learned potential climbed from 32 copies of the lowest tops. DFT tried 4 of the lowest paths, and a lower one may exist. Moves between sites and conformers are taken to be faster than the step. One calculator jumped between all these structures, which is the likely cause of any warning on its trajectory's energy.", "known_errors": ["Against 15 barriers of small molecules on Ru, Rh, Ir and NiAl, derived from measurements (three are those of functionals that match molecular beams, one of them RPBE), the mean absolute error was 0.41 eV (46% of the mean size) in rev-vdW-DF2, 0.50 (55%) in r²SCAN+rVV10, 0.35 (39%) in optB88-vdW and 0.16 (18%) in RPBE. On average rev-vdW-DF2 put the 7 from the gas 0.56 eV (77%) too low, the 5 splittings on the surface 0.29 eV (31%) too low and the 3 recombinations 0.28 eV (22%) too high. In rev-vdW-DF2, 29 differences between them of over 0.2 eV (0.87 on average) were 58% off, and 86% had the right sign. So rev-vdW-DF2 missed our pass mark (0.2 eV and 25%, with differences under 50% off and 85% right in sign). RPBE met it. Trends between faces are barely tested. No measured case had a halogen, a precursor or a large ligand, or was on Mo or a silicide.", "In all 26 whole reactions that were checked against tabulated enthalpies (of metal halides, carbonyls and RuO₄), all four methods put the way from the gaseous precursor to the film too far uphill, by a mean 1.6 to 1.9 eV a molecule (47% to 57% of the mean size). Their spread doesn't show this error, and how it's shared among the steps is unknown.", "A random 162 steps were searched again on PET-MAD alone, about three times as hard and from another seed. In rev-vdW-DF2 its top was over 0.1 eV lower (about 14% of a typical barrier) in 24, and that much higher in 11. Only 10 of the lower ones were converged saddles that lead to the products, and those were at most 0.5 eV lower.", "As a test of the program alone, VASP made r²SCAN+rVV10 single points on the same structures for 1099 steps of smaller fragments without spin. Its barriers differed from our DFT code's by a mean 0.004 eV (0.6% of their mean size), and by at most 0.03."], "outcome": "The top is a saddle that was converged on DFT's forces, with a negative curvature along its mode. DFT relaxations from its two sides gave the structures before and after it. Those could stop at 0.05 eV/Å, so either may be a shelf and no true minimum.", "top_above_the_reactants_eV": {"rev-vdW-DF2": 0.61, "r²SCAN+rVV10": 0.78, "optB88-vdW": 0.66, "RPBE": 0.69, "range": "0.17 eV, 25% of their mean size (0.17 eV without RPBE)"}, "reaction_energy_eV": {"rev-vdW-DF2": -0.19, "r²SCAN+rVV10": -0.17, "optB88-vdW": -0.2, "RPBE": -0.37, "range": "0.20 eV, 86% of their mean size (0.03 eV without RPBE)", "signs": "agree"}, "rates": {"about": "By transition-state theory, at kT/h over the highest in free energy of the top and the two sides, with no tunnelling, diffusion or count of equivalent paths. Where two fragments meet, a constant is per site, and is to be multiplied by both coverages. The adsorbate's atoms vibrate harmonically on a rigid slab, with imaginary modes and those under 50 cm⁻¹ raised to that, which understates the entropy of what is loosely bound.", "°C": [200, 300, 400], "forward": {"rev-vdW-DF2_zero_point_change_to_the_top_eV": -0.02, "rev-vdW-DF2_prefactor_over_the_top_at_300_°C_per_s": "8.1e+12", "log10_rate_constant_per_s": {"rev-vdW-DF2": [6.5, 7.7, 8.5], "r²SCAN+rVV10": [4.8, 6.2, 7.2], "optB88-vdW": [6.0, 7.3, 8.1], "RPBE": [5.7, 7.0, 7.9], "range": [1.7, 1.5, 1.3], "range_without_RPBE": [1.7, 1.5, 1.3]}}, "backward": {"rev-vdW-DF2_zero_point_change_to_the_top_eV": -0.02, "rev-vdW-DF2_prefactor_over_the_top_at_300_°C_per_s": "2.3e+12", "log10_rate_constant_per_s": {"rev-vdW-DF2": [4.0, 5.5, 6.5], "r²SCAN+rVV10": [2.4, 4.2, 5.4], "optB88-vdW": [3.4, 4.9, 6.1], "RPBE": [1.2, 3.1, 4.5], "range": [2.8, 2.4, 2.0], "range_without_RPBE": [1.6, 1.3, 1.1]}}}, "in_rev-vdW-DF2": {"apart": {"Ta(NH)F2*": "Ta to 1 N and 4 Ta; F to 1 Ta; N to 2 Ta", "Ta(NH)F*": "Ta to 1 N and 4 Ta; N to 2 Ta", "F*": "F to 1 Ta"}, "along_the_path": {"before": {"eV_against_the_top_on_the_structures_mesh": -0.1, "parting_Ta1–F3_Å": 2.62, "bonded": "Ta to 2 N and 4 Ta; F to 2 Ta; N to 2 Ta"}, "top": {"eV_against_the_top_on_the_structures_mesh": 0.0, "parting_Ta1–F3_Å": 2.99, "bonded": "Ta to 2 N and 4 Ta; F to 1 Ta; N to 2 Ta"}, "after": {"eV_against_the_top_on_the_structures_mesh": -0.65, "parting_Ta1–F3_Å": 4.06, "bonded": "Ta to 2 N and 4 Ta; F to 1 Ta; N to 2 Ta"}}, "at_the_top": {"bonds_to_the_slab_Å": {"Ta1–N(s)": [1.98, 2.11], "Ta1–Ta(s)": [2.91, 2.99, 3.08, 3.55], "F3–Ta(s)": [2.02], "N4–Ta(s)": [2.23, 2.34]}, "own_bonds_Å": {"Ta1–F2": 1.89, "Ta1–N4": 1.98, "N4–H5": 1.02}, "bader_charge_e": -0.34, "bader_charges_e": {"Ta1": 2.12, "F2": -0.67, "F3": -0.76, "N4": -1.44, "H5": 0.4}, "work_function_eV": {"clean": 4.28, "with_it": 4.3}, "d_band_centre_of_the_bonded_atoms_when_clean_eV": 0.92, "largest_move_of_a_slab_atom_Å": 0.21, "wavenumbers_cm-1": "123i 68 81 119 164 168 188 260 398 437 606 627 640 710 3430", "structure_Å": "Ta1 0.00 0.00 1.10; F2 -0.33 0.60 2.86; F3 -2.56 1.52 0.89; N4 1.54 -1.23 0.89; H5 2.02 -1.79 1.60; Ta(s) -1.63 0.26 -1.30; Ta(s) 0.40 -2.40 -0.78; Ta(s) 0.32 2.94 -0.88; N(s) 0.40 0.88 -0.77; Ta(s) 2.52 0.23 -0.49; N(s) -1.22 -1.27 0.19; Ta(s) -2.88 2.96 -0.49"}}, "run_times": ["a search for a fragment's poses with the learned potential PET-MAD (101 atoms): 415 s on 16 vCPUs (AMD EPYC).", "a search for a step's saddles with the learned potential PET-MAD (101 atoms): 629 s on 16 vCPUs (AMD EPYC).", "rev-vdW-DF2 search for a saddle and its ends in our DFT code, with the learned potential PET-MAD choosing the steps, 2 runs (101 atoms): 548 to 4,770 s each on 16 vCPUs (AMD EPYC, Intel Xeon).", "rev-vdW-DF2 relaxation of a slab in our DFT code (96 atoms): 72 s on 16 vCPUs (AMD EPYC).", "rev-vdW-DF2 single point on a slab in our DFT code, with a search for lower electronic states, 3 runs (96 to 101 atoms): 51 to 1,167 s each on 16 vCPUs (AMD EPYC, Intel Xeon).", "r²SCAN+rVV10 single point on a slab in our DFT code, with a search for lower electronic states, 2 runs (96 to 101 atoms): 317 to 514 s each on 16 vCPUs (AMD EPYC, Intel Xeon).", "optB88-vdW single point on a slab in our DFT code, with a search for lower electronic states, 2 runs (96 to 101 atoms): 78 to 200 s each on 16 vCPUs (AMD EPYC, Intel Xeon).", "RPBE single point on a slab in our DFT code, with a search for lower electronic states, 2 runs (96 to 101 atoms): 85 to 153 s each on 16 vCPUs (AMD EPYC, Intel Xeon).", "searches for saddles and their ends with a learned potential, and not DFT (101 atoms): 23 s on one shared H100.", "rev-vdW-DF2 force constants of an adsorbate by finite differences in our DFT code (101 atoms): 977 s on 16 vCPUs (Intel Xeon)."]}